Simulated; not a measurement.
{"series": "Permittivity and gap: rutile TiO₂ with 1 M for Ti in 8 formula units, as a (001) film at +2% biaxial strain", "what_changes": "M", "about": "These values are gathered from the members' own records, and the series may have further members that aren't given here. A pair of members is compared in the methods that have both. The methods disagree on it if two put it in opposite orders, each by more than any stated margin, and it's otherwise too close to tell if one is within that margin. Signs are counted likewise. A percentage is null where the mean size is within the margin. Agreement between methods doesn't show that they're right.", "quantities": [{"quantity": "1000 over the static permittivity normal to the film", "methods_and_checks": ["DFT in VASP at 0 K, in small ordered cells, from structures that the learned potential PET-MAD proposed. Each functional has its own relaxations. A ferroelectric cell's permittivity is that of one frozen domain. So a dopant or strain that makes it more polar can lower it here, and yet raise it at room temperature, by bringing the Curie point nearer. No such permittivity has a check against measurements. Of the checks against measurements that bear on such cells, r²SCAN+rVV10 passed 1 and missed 4, as the members' records say. It missed the check of changes with doping and alloying. A doped cell is one arrangement in one shape of cell, either of which can decide the sign of a change. Undoped rutile TiO₂ is much too soft here. Its permittivity in r²SCAN+rVV10 is about 270 along a and 440 along c, against a measured 90 and 167 at room temperature, and 115 and 251 at 4 K (Samara and Peercy). So it probably turns polar too readily with strain or dopants. In PBEsol even the stress-free crystal distorts, by its vibration at (½, ½, ¼), which the real one doesn't."]}, {"quantity": "1000 over the mean static permittivity", "methods_and_checks": ["DFT in VASP at 0 K, in small ordered cells, from structures that the learned potential PET-MAD proposed. Each functional has its own relaxations. A ferroelectric cell's permittivity is that of one frozen domain. So a dopant or strain that makes it more polar can lower it here, and yet raise it at room temperature, by bringing the Curie point nearer. No such permittivity has a check against measurements. Of the checks against measurements that bear on such cells, r²SCAN+rVV10 passed 1 and missed 4, as the members' records say. It missed the check of changes with doping and alloying. A doped cell is one arrangement in one shape of cell, either of which can decide the sign of a change. Undoped rutile TiO₂ is much too soft here. Its permittivity in r²SCAN+rVV10 is about 270 along a and 440 along c, against a measured 90 and 167 at room temperature, and 115 and 251 at 4 K (Samara and Peercy). So it probably turns polar too readily with strain or dopants. In PBEsol even the stress-free crystal distorts, by its vibration at (½, ½, ¼), which the real one doesn't."]}, {"quantity": "the permittivity between fields of ±1 MV/cm normal to the film", "methods_and_checks": ["DFT in VASP at 0 K, in small ordered cells, from structures that the learned potential PET-MAD proposed. Each functional has its own relaxations. Of the checks against measurements that bear on such cells, r²SCAN+rVV10 passed none and missed 1, as the members' records say. A doped cell is one arrangement in one shape of cell, either of which can decide the sign of a change."], "agreement": {"margin": 5.4, "all methods": {"on_each_pair's_order": {"agree": 8, "disagree": 0, "too_close_to_tell": 2}}}}, {"quantity": "the gap, in eV", "methods_and_checks": ["DFT in VASP at 0 K, in small ordered cells, from structures that the learned potential PET-MAD proposed. Each functional has its own relaxations, but for the hybrids and any G₀W₀, which are on the r²SCAN+rVV10 structures. Of the checks against measurements that bear on such cells, HSE06 passed 1 and missed none, as the members' records say. A doped cell is one arrangement in one shape of cell, either of which can decide the sign of a change."], "agreement": {"margin": 0.02, "all methods": {"on_each_pair's_order": {"agree": 7, "disagree": 0, "too_close_to_tell": 3}}}}]}